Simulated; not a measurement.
{"formula": "ZnAlAsS", "space_group": "R3m", "property": "piezoelectric response", "method": {"name": "r²SCAN, from the Berry phases and stresses of strained cells, the Born charges and the vibrations at Γ, at 0 K", "program": "dft", "known_error": "In our tests of r²SCAN on three crystals like wurtzite, d₃₃ was 2 to 20% from the measured one, and a soft crystal's coefficients, or those whose electrons' and atoms' parts largely cancel, can be much further off."}, "notes": ["The coefficients are the independent ones of one domain, in Voigt's notation, with x along a and y in the plane of a and b. e is for a held strain, and d for a free crystal.", "The remaining notes are on the crystal's structure and ground state.", "The gap in r²SCAN is typically 20 to 30% too narrow, by our tests."], "caution": "Some of these results are doubtful; see the notes after them.", "values": {"largest_longitudinal_e_C_per_m2": 0.18, "largest_longitudinal_d_pC_per_N": 0.9, "largest_shear_d_pC_per_N": 1.1, "size_of_hydrostatic_d_pC_per_N": 2.1, "largest_longitudinal_g_mV_m_per_N": 10.7, "largest_thickness_coupling_k2_percent": 0.2, "largest_shear_thickness_coupling_k2_percent": 0.1, "largest_clamped_film_e31f_C_per_m2": 0.1, "largest_harvesting_figure_GPa": 0.1, "e_C_per_m2": {"e15": -0.04, "e22": -0.05, "e31": -0.14, "e33": -0.18}, "d_pC_per_N": {"d15": -0.7, "d22": -0.4, "d31": -0.6, "d33": -0.9}, "elastic_constants_GPa": {"C11": 136, "C12": 46.8, "C13": 39.3, "C33": 149, "C44": 35.2, "C14": -13.0}}, "structure": {"cell": {"a": 3.932, "c": 19.067}, "sites": [["Zn", "3a", 0, 0, 0], ["Al", "3a", 0, 0, 0.4972], ["As", "3a", 0, 0, 0.8733], ["S", "3a", 0, 0, 0.3762]], "relaxed_in": "r²SCAN", "starting_structure": "a calculated one from the Alexandria database"}, "ground_state": {"method": "r²SCAN", "program": "dft", "energy_above_hull_meV_per_atom": 3, "magnetic_order": "none"}, "notes_on_the_results": {"notes": ["The longitudinal e is largest in size along c, at −0.18 C/m². Of that, +0.80 comes from the electrons with the atoms held, and −0.98 from the atoms' shifts, to which the vibration at 410 cm⁻¹ (66% Al and 33% S, by kinetic energy) gives −0.52.", "A plate's most nearly longitudinal thickness vibration has a coupling k² of up to 0.2%, with the plate's normal along c. Along it, the static permittivity with the cell held is 9.5, and the stiffness against stretching is 149 GPa. A shear thickness vibration's k² is up to 0.1%, with the normal along a.", "In a film that its substrate holds in the plane, the transverse coefficient e₃₁,f, which is the charge on its faces for a stretch in the plane, is up to 0.10 C/m² in size, with the film's normal along c. The harvesting figure e₃₁,f²/ε is up to 0.1 GPa, with the normal along c, where the film's relative permittivity is 9.5.", "In size, the largest longitudinal d is 0.9 pC/N, along (x, y, z) = (0.00, 0.71, 0.70). The largest voltage coefficient g of a plate with electrodes on its faces, which is d over the free crystal's permittivity, both along its normal, is 10.7 mV m/N, along (x, y, z) = (0.00, 0.67, 0.74). The largest shear coefficient of any cut is 1.1 pC/N in size, with the field along a, and the shear in a plane that contains the field. The hydrostatic coefficient, which is the polarisation that an equal pressure on all sides gives, is 2.1 pC/N in size. For a field along the polar axis, in whichever sense gives the larger result, the least of the three principal strain coefficients is 0.6 pC/N. That is no further from zero than its error of 0.8 pC/N, so its sign isn't settled.", "The electrons' and the atoms' parts largely cancel, so e and the figures that follow from it are rough."]}, "run_times": {"this_property": ["r²SCAN DFPT Γ-point phonons, permittivity and Born charges with their ground state (4 atoms, 196 k-points, 1,344-point k-mesh for the field's response in a reduced basis): 3.7 min on 4 vCPUs (AMD EPYC).", "r²SCAN single point with Berry-phase polarisation, 5 runs (4 atoms, 9×9×9 k-mesh): 10 to 18 s each on 4 vCPUs (AMD EPYC), summing to 80 s.", "Together these used 20 vCPU-minutes."]}}